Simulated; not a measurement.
{"formula": "HgCr2Se4", "space_group": "Fd-3m", "property": "relaxed structure and ground state", "method": {"name": "r²SCAN", "program": "dft", "spin_orbit_shift_from": {"band gap": "r²SCAN+SOC", "formation energy": "r²SCAN+SOC"}, "in_general": "The crystal is relaxed with density functional theory in a plane-wave PAW code, using r²SCAN, a meta-GGA functional, with spin. DFT starts from a learned potential's guess (PET-MAD or PET-OMat) where that lies near the starting structure, and from the starting structure too where the guess goes far. A few collinear magnetic orders are tried wherever a moment survives, and the relaxation keeps the starting symmetry unless such an order lowers it. All this is at 0 K, for perfectly ordered crystals, without zero-point energy, spin–orbit coupling, a Hubbard U or long-range dispersion forces.", "caveats": ["In our tests r²SCAN made most magnetic metals' net moments too large, a few by over half. A weak moment can be several times too large, and even a large one may not be real.", "The ground state's runs didn't search the filling of the open d or f shell, so a state of lower energy, perhaps with a gap, may have been missed."]}, "notes": ["In our tests r²SCAN made most magnetic metals' net moments too large, a few by over half. A weak moment can be several times too large, and even a large one may not be real."], "values": {"volume_Å3_per_atom": 22.67, "density_g_per_cm3": 6.49, "formation_energy_eV_per_atom": -0.701, "cohesive_energy_eV_per_atom": 3.21, "band_gap_eV": 0.0, "formation_energy_with_spin_orbit_eV_per_atom": -0.706, "band_gap_with_spin_orbit_eV": 0.0, "magnetic_order": "ferromagnetic", "net_spin_moment_μB_per_formula_unit": 6.0, "largest_atomic_spin_moment_μB": 2.95}, "structure": {"origin_choice": 2, "cell": {"a": 10.828}, "sites": [["Hg", "8a", 0.125, 0.125, 0.125], ["Cr", "16d", 0.5, 0.5, 0.5], ["Se", "32e", 0.2654, 0.2654, 0.2654]], "relaxed_in": "r²SCAN", "starting_structure": "a calculated one from the Materials Project", "before_relaxation": {"space_group": "Fd-3m", "origin_choice": 2, "cell": {"a": 10.838}, "sites": [["Hg", "8a", 0.125, 0.125, 0.125], ["Cr", "16d", 0.5, 0.5, 0.5], ["Se", "32e", 0.2655, 0.2655, 0.2655]]}}, "notes_on_the_results": {"notes": ["Relaxed HgCr₂Se₄: space group Fd-3m, 14 atoms in the primitive cell, 22.67 Å³ per atom, 6.49 g/cm³", "Neighbours: Hg has 4 Se at 2.63 Å [HgSe₄ tetrahedron]. Cr has 6 Se at 2.55 Å [CrSe₆ octahedron, angles 82 to 98°]. Se has 3 Cr at 2.55 Å and 1 Hg at 2.63 Å. The shortest Cr–Cr distance is 3.83 Å.", "Formation energy: −0.701 eV per atom, from solid Hg (space group R-3m), antiferromagnetic bcc Cr (space group Im-3m) and trigonal Se (space group P3_121).", "Magnetism: ferromagnetic, with a net moment of 6.00 μB per formula unit (μ₀M = 0.441 T). The moments within atomic spheres, whose radii are about 0.4 of each atom's shortest bond and so grow with it, are Cr 2.95, Se −0.10 μB.", "This is the lowest state found from six collinear starts. On the structure relaxed from parallel spins, rougher runs with fewer k-points give the states these energies in meV per Cr, by the share of Cr–Cr pairs that are opposed: parallel, 0; 1/4 at 3.83 Å and half at 6.63 Å, +17.3; 1/3 at 3.83 Å and 2/3 at 6.63 Å, +22; 2/3 at 3.83 Å and 1/3 at 6.63 Å, +53. With each relaxed and with the full k-points, the best other state lies 17.2 meV per Cr higher. The gap depends on that small lead: on the k-points of the final runs in r²SCAN, the opposed order at +17.2 meV per Cr has a gap of about 0.7 eV, where this one has none. The list leaves out further states, from +61 up.", "Band gap (r²SCAN): none, or under 0.05 eV, as the valence and conduction bands touch or nearly do. They are at most 0.03 eV apart, and the search goes no further. The density of states at the Fermi level, averaged over about 0.1 eV, is under 0.02 per eV per atom. It is a half-metal: the majority spin has a gap of 0.61 eV, with the Fermi level 0.15 eV above the gap's lower edge.", "Band gap in r²SCAN, with spin–orbit coupling: none, or at most 0.04 eV. Without it there is none, or at most 0.03 eV. The coupling hardly changes the density of states at the Fermi level.", "Spin moments in μB with the coupling (and without it, on the same k-mesh), started from the ground state's own along c: Cr 2.95 (2.95), net 5.99 (5.99) per formula unit. Orbital moments aren't counted.", "In r²SCAN the coupling lowers the formation energy by 0.005 eV per atom, to −0.706."]}, "run_times": {"this_calculation": ["r²SCAN single point, 4 runs (14 atoms): from 5 s (5×5×5 k-mesh, light settings) to 42 s (3×3×3 k-mesh, spin-polarised) on 4 vCPUs, summing to 64 s.", "r²SCAN single point, 7 runs (spin-polarised): from 8 s (14 atoms, 5×5×5 k-mesh, light settings) to 42 s (28 atoms, 256 k-points) on 16 vCPUs, summing to 2.2 min.", "r²SCAN relaxation, 2 runs (spin-polarised): 15 s (14 atoms, 5×5×5 k-mesh, 5 steps) and 1.8 min (28 atoms, 256 k-points, 4 steps) on 16 vCPUs.", "r²SCAN single point with band energies, 5 runs (14 atoms, 8×8×8 k-mesh, spin-polarised): from 9 s (bands at 2 k-points) to 26 s (bands at 109 k-points) on 16 vCPUs, summing to 88 s.", "r²SCAN single point with density of states (14 atoms, 4×4×4 k-mesh, 8×8×8 k-mesh for the density of states, spin-polarised): 10 s on 16 vCPUs (AMD EPYC).", "r²SCAN+SOC single point with density of states (14 atoms, 4×4×4 k-mesh, 8×8×8 k-mesh for the density of states): 6.0 min on 16 vCPUs (Intel Xeon).", "r²SCAN+SOC single point with band energies (14 atoms, 4×4×4 k-mesh, bands at 12 k-points): 76 s on 16 vCPUs (AMD EPYC).", "Together these used 3.6 vCPU-hours."]}}